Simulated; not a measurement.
{"formula": "Ba(BrO3)2", "space_group": "Fdd2", "property": "effective masses", "method": {"name": "r²SCAN without spin–orbit coupling or phonons, as the bare bands' conductivity masses, averaged over each edge's carriers at 300 K", "program": "The DFT code and BoltzTraP2 26.3.1", "known_error": "We have no test on bands as narrow as its holes', whose masses depend strongly on the functional, and whose real carriers often hop as small polarons, while in our tests the electrons' masses of 12 semiconductors were 8% off HSE06's."}, "notes": ["A carrier's mass is the harmonic mean over directions.", "The distance to the next band is the least at one k-point, among the states within 0.1 eV of the edge.", "Coordinates of k are in the reciprocal axes of the conventional cell.", "The remaining notes are on the crystal's structure and ground state.", "A real form can lie above another if it is made at high pressure or temperature. DFT can also misrank two forms, as r²SCAN puts rutile above anatase, and hcp Co above bcc.", "The gap in r²SCAN is typically 20 to 30% too narrow, by our tests."], "caution": "Some of these results are doubtful; see the notes after them.", "structure": {"cell": {"a": 12.192, "b": 13.639, "c": 7.847}, "sites": [["Ba", "8a", 0, 0, 0], ["Br", "16b", 0.0549, 0.2298, 0.6935], ["O", "16b", 0.023, 0.3672, 0.235], ["O", "16b", 0.0386, 0.1916, 0.1206], ["O", "16b", 0.1241, 0.4476, 0.7738]], "relaxed_in": "r²SCAN", "starting_structure": "a calculated one from the Materials Project"}, "values": {"electron_mass_mₑ": 2.9, "electron_masses_by_direction_mₑ": {"along a": 2.1, "along c": 3.0, "along b": 4.2}, "electron_density_of_states_mass_mₑ": 3.9, "effective_density_of_conduction_states_at_300_K_per_cm3": 1.9e+20, "conduction_bottom_at": "near k = (0.8, 0, 0)", "distance_to_the_next_conduction_band_eV": 0.0, "hole_mass_mₑ": 8.1, "hole_masses_by_direction_mₑ": {"along a": 4.4, "along c": 13, "along b": 16}, "hole_density_of_states_mass_mₑ": 11, "effective_density_of_valence_states_at_300_K_per_cm3": 8.7e+20, "valence_top_at": "Γ", "distance_to_the_next_valence_band_eV": 0.0}, "ground_state": {"method": "r²SCAN", "program": "dft", "energy_above_hull_meV_per_atom": 131, "magnetic_order": "none"}, "notes_on_the_results": {"notes": ["With spin–orbit coupling the valence top is at a point near k = (0, 0.33, 0), so the holes' masses may differ from these.", "The remaining notes are on the crystal's structure and ground state.", "Another structure of this formula, a measured one (COD 7222997) in space group C2/c, lies 12 meV per atom below the crystal."]}, "run_times": {"this_property": ["r²SCAN single point with band energies, 6 runs (18 atoms, 32 k-points): from 9 s (bands at 40 k-points) to 31 s (bands at 320 k-points) on 16 vCPUs (AMD EPYC), summing to 2.0 min.", "r²SCAN single point with band energies (18 atoms, 32 k-points, bands at 1 k-point): 12 s on 4 vCPUs (AMD EPYC).", "BoltzTraP2, band interpolation and Boltzmann transport (18 atoms, 12 bands, 353 irreducible k-points): 35 s on 4 vCPUs (Intel Xeon).", "Together these used 35 vCPU-minutes."]}}